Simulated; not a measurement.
{"formula": "YZr2Al", "space_group": "Cmcm", "property": "orbital make-up of the electronic states", "method": {"name": "r²SCAN, with Löwdin's projections of the states", "program": "our DFT code", "known_error": "In our tests on 61 crystals, our DFT code and VASP agreed within 0.05 eV on a centre and 1 point on a share nine times in ten, but another choice of orbitals often changes a share by 10 to 60% of itself, and typically moves a centre by 0.1 eV, or by 0.3 for an early metal's d and 0.7 for a metal's p."}, "notes": ["Our DFT code projects the states on free atoms' orbitals, made orthogonal by Löwdin's method, and our own script averages over energy, so counts and shares are approximate.", "A shell's centre is the mean energy of the middle 80% of its filled states, over all its element's atoms, and its marks are the means around their 10% and 90% points. Its count includes its share of the bonds, so a formally empty shell has one too.", "Energies are from the Fermi level, and states are counted down to −17 eV. A shell may have gaps between its marks, so its centre is a mean and needn't be a level. Weight in a distant band can pull a mark far out, and the centre too.", "Densities of states are of both spins, and are converged to about 5%, except beside narrow peaks and in dips. Those at the Fermi level are averaged over about 0.1 eV, so beside a steep edge they take in its tail.", "The rest of the states lies in shells that aren't named, such as most elements' outer s, or in no orbital, as between the atoms. Most metals' empty p shells aren't projected on, so their neighbours' counts and shares take in part of that weight.", "The d shell of Y is wide enough to take in part of the neighbours' states, so its weight in the filled states and at the Fermi level can be too high."], "values": {"filled_shells": {"Y 4d": {"electrons_per_atom": 1.9, "centre_eV": -1.19, "lower_mark_eV": -4.0, "upper_mark_eV": -0.2}, "Zr 4d": {"electrons_per_atom": 3.1, "centre_eV": -1.21, "lower_mark_eV": -2.7, "upper_mark_eV": -0.2}, "Al 3p": {"electrons_per_atom": 2.5, "centre_eV": -1.37, "lower_mark_eV": -3.1, "upper_mark_eV": -0.3}}, "states_at_the_fermi_level_per_eV_per_atom": 1.07, "mean_states_per_eV_per_atom_in_ranges_from_the_fermi_level": {"−1.5 to 0 eV": 1.16, "−0.3 to 0 eV": 1.42, "0 to 0.3 eV": 0.96, "0 to 1.5 eV": 0.85}, "shares_at_the_fermi_level_percent": {"Zr 4d": 52, "Y 4d": 20, "Al 3p": 18, "the rest": 10}, "states_at_the_fermi_level_per_eV_per_atom_of_its_element": {"Y 4d": 0.86, "Zr 4d": 1.12, "Al 3p": 0.76}}, "structure": {"cell": {"a": 4.384, "b": 21.049, "c": 4.264}, "sites": [["Y", "4c", 0, 0.1924, 0.25], ["Zr", "4c", 0, 0.5548, 0.25], ["Zr", "4c", 0, 0.9427, 0.25], ["Al", "4c", 0, 0.344, 0.25]], "relaxed_in": "r²SCAN", "starting_structure": "a calculated one from the Alexandria database"}, "ground_state": {"method": "r²SCAN", "program": "our DFT code", "energy_above_hull_meV_per_atom": 99, "magnetic_order": "none"}, "notes_on_the_results": {"notes": ["Within 1.5 eV of the Fermi level the density of states, per eV and atom and averaged over about 0.1 eV, is highest (1.81) at −0.30 eV. It stays above half of that from −0.97 to +0.23 eV. Within 1.5 eV of the Fermi level it is lowest (0.60) at the upper end of that range."]}, "run_times": {"this_property": ["Our DFT code, r²SCAN single point with density of states (8 atoms, 8×8×8 k-mesh, 3,600-point k-mesh for the density of states): 28 s on 16 vCPUs (AMD EPYC)."]}}